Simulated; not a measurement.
{"formula": "MnRu3", "space_group": "Pmmn", "property": "altermagnetism and spin splitting", "method": {"name": "r²SCAN", "program": "dft", "known_error": "Its classing of a given order agreed with a second analysis for all 137 antiferromagnets in our tests, so it is as sure as the calculated order and structure."}, "notes": ["The remaining notes are on the crystal's structure and ground state.", "r²SCAN can give a metal moments that are too large, or that the real one lacks, and can choose the wrong order."], "caution": "The crystal's structure or ground state is in some doubt; see the notes after the results.", "structure": {"origin_choice": 2, "cell": {"a": 4.287, "b": 5.358, "c": 4.67}, "sites": [["Mn", "2a", 0.25, 0.25, 0.1654], ["Ru", "2b", 0.25, 0.75, 0.1627], ["Ru", "4e", 0.25, 0.5009, 0.663]], "relaxed_in": "r²SCAN", "starting_structure": "a calculated one from the Alexandria database"}, "values": {"is_altermagnet": false, "largest_spin_moment_within_a_sphere_μB": 3.21}, "ground_state": {"method": "r²SCAN", "program": "dft", "energy_above_hull_meV_per_atom": 49, "magnetic_order": "antiferromagnetic"}, "notes_on_the_results": {"notes": ["In the calculated order, spins are parallel out to 4.29 Å, and opposed in all of the Mn–Mn pairs at 4.64 Å and in all at 4.67 Å. The real crystal's pattern can be another.", "It isn't an altermagnet, since a translation takes one spin's atoms to the other's, which makes the two spins' bands the same at every k-point. None of the orders that were searched is one.", "The remaining notes are on the crystal's structure and ground state.", "Another structure of this formula, one from the Materials Project in space group P6_3/mmc, lies 14 meV per atom below the crystal.", "The ground state leaves out spin–orbit coupling, which is strong on Ru, and can change or remove the moments, and with them the order and any gap."]}}